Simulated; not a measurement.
{"formula": "Zr3Pd3Zn2", "space_group": "P6_3/mcm", "property": "relaxed structure and formation energy", "method": {"name": "r²SCAN", "program": "dft", "known_error": "On alloys and other crystals with few anions or none in our tests, it missed measured formation enthalpies by 0.05 eV per atom and volumes by 1.5% on average. Its competing phases and elements may have used any of our builds. Put on one zero, their energies agreed within 0.13 meV per atom in nine of ten, but about one magnetic run in fifty ended in another state."}, "notes": ["A learned potential took the relaxation's first steps, and DFT finished it. No distortion of lower symmetry was looked for, except any that an order of spins or orbitals brings, so the crystal may be unstable against one.", "The hull is built from a list of measured and predicted phases of these elements, in the same method. Most of those were relaxed by a learned potential and then loosely by DFT, which in a few left the potential's cell as it was.", "In our tests the cohesive energies of 22 transition metals missed by 0.4 eV per atom on average, and a compound carries its elements' errors in proportion.", "The states at the Fermi level are averaged over about 0.1 eV.", "The formation energy is relative to ω-Zr (lower in r²SCAN than its usual form), fcc Pd (ferromagnetic in r²SCAN, unlike the real metal; the moments lower that metal by about 10 meV per Pd atom) and hcp Zn.", "Our list of phases has no other structure of this formula, so none was compared."], "values": {"formation_energy_eV_per_atom": -0.584, "energy_above_hull_meV_per_atom": 36, "cohesive_energy_eV_per_atom": 4.62, "band_gap_eV": 0.0, "states_at_fermi_level_per_eV_per_atom": 0.85, "unenhanced_sommerfeld_coefficient_mJ_per_K2_per_mol_of_atoms": 2.01, "density_g_per_cm3": 8.49, "volume_Å3_per_atom": 17.69, "magnetic_order": "none", "dimensions_of_bonding": 3, "is_polar": false, "nearest_neighbours_Å": {"Zn–Zn": 2.62, "Zr–Pd": 2.74}, "neighbours": {"Zr": "5 Pd (1 at 2.74, 2 at 2.76 and 2 at 2.85 Å), 4 Zn at 3.26 Å and 6 Zr (4 at 3.31 and 2 at 3.50 Å)", "Pd": "5 Zr (1 at 2.74, 2 at 2.76 and 2 at 2.85 Å), 4 Zn at 2.75 Å and 2 Pd at 3.08 Å", "Zn": "2 Zn at 2.62 Å, 6 Pd at 2.75 Å and 6 Zr at 3.26 Å"}, "lowest_mixture_of_other_formulas": [{"formula": "ZrPdZn", "space_group": "P-62m", "share_of_atoms": 0.75, "formation_energy_eV_per_atom": -0.6, "structure_is_from": "our own calculations"}, {"formula": "ZrPd", "space_group": "Cmcm", "share_of_atoms": 0.25, "formation_energy_eV_per_atom": -0.68, "structure_is_from": "the Materials Project"}], "energy_above_that_mixture_meV_per_atom": 36}, "structure": {"cell": {"a": 7.898, "c": 5.239}, "sites": [["Zr", "6g", 0.2559, 0, 0.25], ["Pd", "6g", 0.6023, 0, 0.25], ["Zn", "4d", "1/3", "2/3", 0]], "relaxed_in": "r²SCAN", "before_relaxation": {"source": "a calculated one from the Alexandria database", "space_group": "P6_3/mcm", "cell": {"a": 7.969, "c": 5.254}, "sites": [["Zr", "6g", 0.2537, 0, 0.25], ["Pd", "6g", 0.6018, 0, 0.25], ["Zn", "4d", "1/3", "2/3", 0]]}}, "notes_on_the_results": {"notes": ["No lower state came from starting with parallel or opposed spins."]}, "run_times": {"relaxation_and_ground_state": ["The learned potential PET-MAD, first guess at the structure, which DFT may not use (16 atoms): 12 s on 4 vCPUs (AMD EPYC).", "r²SCAN single point, 11 runs (16 atoms): from 10 s (252 k-points, light settings) to 55 s (175 k-points, spin-polarised, light settings) on 4 vCPUs, summing to 5.2 min.", "r²SCAN single point, 7 runs: from 7 s (16 atoms, 490 k-points) to 25 s (32 atoms, 126 k-points, spin-polarised, light settings) on 16 vCPUs, summing to 1.9 min.", "r²SCAN relaxation (16 atoms, 175 k-points, 5 steps): 11 s on 16 vCPUs (Intel Xeon).", "r²SCAN single point with band energies (16 atoms, 200 k-points, bands at 104 k-points): 14 s on 16 vCPUs (AMD EPYC).", "Together these used 58 vCPU-minutes."]}}